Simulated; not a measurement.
{"formula": "NH4InCl4", "space_group": "I4_1/a", "property": "refractive index and optical absorption", "method": {"name": "r²SCAN+rVV10 by independent particles, moved to HSE06's gap, without excitons, local fields, phonons or spin–orbit coupling", "program": "dft", "known_error": "In our tests on three crystals of molecules or rare-gas atoms the refractive index was 6 to 9% too high, partly because their relaxed cells are denser than the measured ones."}, "notes": ["The onsets rest on HSE06's gap, which is too narrow in such crystals, and leave out excitons, which lower a real edge and so take back much of that error, or reverse it. In our two tests, that gap lay 0.3 and 0.4 eV above the measured edge of absorption.", "The remaining notes are on the crystal's structure and ground state.", "In a crystal of molecules, the gap in r²SCAN+rVV10 was typically 35 to 45% narrower than by G₀W₀ in our tests."], "structure": {"origin_choice": 2, "cell": {"a": 6.992, "c": 14.879}, "sites": [["N", "4a", 0, 0.25, 0.125], ["H", "16f", -0.0433, 0.1388, 0.1651], ["In", "4b", 0, 0.25, 0.625], ["Cl", "16f", 0.1684, 0.0155, 0.7105]], "relaxed_in": "r²SCAN+rVV10", "starting_structure": "a calculated one from the Materials Project"}, "values": {"refractive_index_at_long_wavelengths": 1.68, "electronic_permittivity": 2.82, "refractive_index_at_589_nm": 1.71, "birefringence_at_long_wavelengths": 0.001, "birefringence_at_589_nm": 0.0, "abbe_number": 38, "onset_of_direct_absorption_at_1_per_μm_eV": 5.12, "onset_above_band_gap_eV": 0.01, "onset_of_direct_absorption_at_10_per_μm_eV": 5.6, "direct_absorption_at_589_nm_per_μm": 0, "efficiency_of_an_ideal_solar_cell_0.5_μm_thick_by_direct_absorption_percent": 0.0}, "ground_state": {"method": "r²SCAN+rVV10", "program": "dft", "energy_above_hull_meV_per_atom": 8, "magnetic_order": "none"}, "notes_on_the_results": {"notes": ["Every transition is moved up by 0.90 eV, which makes the least direct gap 5.11 eV, as in HSE06. That is also its band gap.", "The transition across r²SCAN+rVV10's least direct gap, at Γ, is allowed: its Kane energy 2|p|²/m is 2.99 eV, as a mean over polarisations (2.7 across c and 3.5 along c). That is summed over the 3 transitions within about 0.03 eV of the lowest.", "Up to 12 eV, the mean ε₂, smoothed by 0.1 eV, has 5 peaks, of which the lowest in energy and the most prominent are 1.3 at 5.9 eV, 1.5 at 6.7 eV, 2.1 at 7.6 eV and 4.5 at 9.5 eV."]}, "run_times": {"this_property": ["HSE06 single point with band energies (20 atoms, 16 k-points, bands at 2 k-points): 12 s on 16 vCPUs (AMD EPYC).", "r²SCAN+rVV10 single point with independent-particle optics (20 atoms, 4×4×4 k-mesh, 122 bands, k·p interpolation between the k-points): 52 s on 4 vCPUs (AMD EPYC).", "r²SCAN+rVV10 single point with independent-particle optics (20 atoms, 4×4×4 k-mesh, 1 k-point for the optics, 39 empty bands): 33 s on 4 vCPUs (AMD EPYC).", "Together these used 8.9 vCPU-minutes."]}}